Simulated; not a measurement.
{"formula": "Ba3CdTa2O9", "space_group": "P-3m1", "property": "large polarons", "method": {"name": "r²SCAN, by Fröhlich's model and Feynman's solution of it, from the band masses, the Born charges and the vibrations at Γ", "program": "dft", "known_error": "In our tests on six simple semiconductors and halides, the electrons' coupling lay within 20% of the value that follows from measurements in five (listed by Devreese, arXiv:cond-mat/0004497) and was half of it in CuCl (whose measured phonon we took from memory), and holes, edges of d or f bands and compounds of Pb, Bi or Po weren't tested."}, "notes": ["Spin–orbit coupling is left out. Where an edge is made of the levels of Ta, other than s levels, it can change that carrier's mass severalfold, and the other values change with the mass.", "Masses are in electron masses, at the polar phonons' energy from each band edge, and α is the Fröhlich coupling. The model leaves out short-range forces, which can trap a carrier whatever its α.", "Here k is in the reciprocal vectors of the cell that is given.", "The remaining notes are on the crystal's structure and ground state.", "In a wide-gap oxide of Ti, V, Nb, Ta, Mo or W, the gap in r²SCAN is typically 0 to 15% below the measured edge of absorption, by our tests.", "With spin–orbit coupling a gap in r²SCAN is usually too narrow, so it needn't be nearer the real one than the gap without."], "values": {"electron_frohlich_coupling": 3.41, "electron_polaron_binding_meV": 220, "electron_polaron_mass_m_e": 2.9, "hole_frohlich_coupling": null, "hole_polaron_binding_meV": null, "hole_polaron_mass_m_e": null, "mean_longitudinal_polar_phonon_meV": 62}, "structure": {"cell": {"a": 5.885, "c": 7.273}, "sites": [["Ba", "1a", 0, 0, 0], ["Ba", "2d", "1/3", "2/3", 0.3369], ["Cd", "1b", 0, 0, 0.5], ["Ta", "2d", "1/3", "2/3", 0.832], ["O", "3e", 0.5, 0, 0], ["O", "6i", 0.1767, 0.8233, 0.6864]], "relaxed_in": "r²SCAN", "starting_structure": "a calculated one from the Materials Project"}, "ground_state": {"method": "r²SCAN", "program": "dft", "energy_above_hull_meV_per_atom": 0, "magnetic_order": "none"}, "notes_on_the_results": {"notes": ["ε∞ is 4.37 and ε₀ is 45.5, and 1/ε∞ − 1/ε₀, as a mean over directions, is 0.206. The longitudinal polar modes that screen most lie between 49 and 91 meV.", "Electrons, at Γ: the conductivity mass is 1.3, and α uses ⟨√m⟩² = 1.2. Summed over the polar modes, α is 3.41, and with a mean phonon of 61 meV the length √(ħ/2mω) is 7.3 Å. The polaron is bound by 220 meV, and its mass is 2.9. By direction and band, the masses run from about 0.83 to 2.5 or more, so one mass stands for them only roughly.", "Holes, at a point near k = (0.16, 0.16, 0): the conductivity mass is 1.4, and α uses ⟨√m⟩² = 1.5. Summed over the polar modes, α is 3.85, and with a mean phonon of 62 meV the length √(ħ/2mω) is 6.4 Å. The polaron is bound by 251 meV, and its mass is 7.8. With the band's anisotropy, the coupling adds to the polaron's mass, to first order, as α = 5.74 would in a round band. By direction and band, the masses run from about 0.55 to 9.4 or more, so one mass stands for them only roughly. The polaron's mass is unsure, since at so strong a coupling it rises steeply with any error in α, and the carrier may trap itself. The conductivity mass and the polaron's mass are unsure, since they depend on how the band is interpolated and averaged between the calculated directions. None of these numbers for the holes counts as a value, since in some directions their band turns back short of the energy at which its mass is fitted, so that the fitted masses jump from one direction to the next, and since in r²SCAN another valley at A, or a flat stretch of the band, lies within 0.05 eV of their edge, and the model leaves that out.", "Each band within 0.12 eV of an edge is calculated out to 0.4 Å⁻¹ from it, and interpolated smoothly between the calculated directions. The conductivity mass is from the carriers' mean squared speed in those bands, by Boltzmann's weights. Their kT is set to two fifths of the phonons' energy, so that a parabolic band's current would be carried at that energy.", "For the coupling and the range of masses, a band is taken as a parabola in each direction, which understates α and the polaron's mass where it flattens further out. Where it doesn't reach the phonons' energy, the parabola is fitted where it comes nearest to that, and is rough. In the coupling, a split-off band counts by its Boltzmann factor at 300 K, or is left out if it's over 0.04 eV away and flat in some direction. A polaron's mass is the conductivity mass times the factor that Feynman's whole solution gives for the ellipsoid that best fits its band."]}, "run_times": {"this_property": ["r²SCAN DFPT Γ-point phonons, permittivity and Born charges with their ground state (15 atoms, 4×4×4 k-mesh, further k-points of its own for the field's response): 34 s on 16 vCPUs (AMD EPYC).", "r²SCAN single point with band energies, 3 runs (15 atoms, 4×4×4 k-mesh): from 7 s (bands at 3 k-points) to 16 s (bands at 56 k-points) on 4 vCPUs (AMD EPYC), summing to 33 s.", "r²SCAN single point with band energies (15 atoms, 4×4×4 k-mesh, bands at 197 k-points): 11 s on 16 vCPUs (AMD EPYC).", "r²SCAN single point with band energies (15 atoms, 4×4×4 k-mesh, bands at 1 k-point): 6 s on 4 vCPUs (AMD EPYC 9R45).", "Together these used 15 vCPU-minutes."]}}